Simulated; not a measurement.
{"formula": "CaPu(BO3)2", "space_group": "R-3", "property": "magnetic ground state among collinear orders", "method": {"name": "r²SCAN+U (U = 1 eV on Pu)", "program": "dft", "known_error": "Our tests don't give its error for the magnetic order of a compound of Np or Pu, and it can choose the wrong order, or give one to a crystal that really has none."}, "notes": ["The moments are spins alone, and a site's is that within a sphere whose radius is about 0.4 of its atom's shortest bond.", "The values with spin–orbit coupling rest on a further run, with no atom moved and the spins started along c. All the others leave it out. A small change in an actinide's spin doesn't show that the coupling matters little.", "The moments on plutonium are the spins alone, without the orbital moment, which opposes the spin and is usually as large or larger. The real moments on plutonium, and their order, may be quite different, or they may vanish."], "caution": "Some of these results are doubtful; see the notes after them.", "values": {"magnetic_order": "ferromagnetic", "kind_of_order_is_decided_in_this_method": false, "net_moment_μB_per_formula_unit": 4.0, "magnetisation_T": 0.38, "site_moments_μB": {"Pu": 3.61}, "with_spin_orbit": {"sizes_of_spin_moments_μB": {"Pu": 3.44}, "net_spin_moment_μB_per_formula_unit": 3.85}, "without_it_on_the_same_k_points": {"sizes_of_spin_moments_μB": {"Pu": 3.61}, "net_spin_moment_μB_per_formula_unit": 4.0}, "list_of_orders": [{"order": "spins opposed in none of the Pu–Pu pairs at 4.99 Å and all at 6.37 Å", "energy_meV_per_magnetic_atom": 0.0}, {"order": "parallel spins", "energy_meV_per_magnetic_atom": 0}, {"order": "spins opposed in 2/3 of the Pu–Pu pairs at 4.99 Å and half at 6.37 Å", "energy_meV_per_magnetic_atom": 1.1}, {"order": "spins opposed in 2/3 of the Pu–Pu pairs at 4.99 Å and 1/3 at 6.37 Å", "energy_meV_per_magnetic_atom": 1.1}]}, "structure": {"cell": {"a": 4.987, "c": 17.053}, "sites": [["Ca", "3a", 0, 0, 0], ["Pu", "3b", 0, 0, 0.5], ["B", "6c", 0, 0, 0.2484], ["O", "18f", 0.0123, 0.282, 0.2478]], "relaxed_in": "r²SCAN+U (U = 1 eV on Pu)", "starting_structure": "a calculated one from the Alexandria database"}, "ground_state": {"method": "r²SCAN+U", "program": "dft", "energy_above_hull_meV_per_atom": 51}, "notes_on_the_results": {"notes": ["By their coarse meshes of k-points, the list's energies can be several meV off.", "The magnetic order is undecided, since the lowest states are too close to rank with confidence. One of them has opposed spins and no net moment, and the values are for another.", "This is the lowest state found from five collinear starts. The list's distances and energies, per Pu, are from rougher runs with fewer k-points, on the structure relaxed from parallel spins. With the full k-points, and relaxed only where that promised a gain, the best other state lies within 0.1 meV per Pu of it. In the rougher runs, an opposed order at +1.1 meV per Pu has a gap in r²SCAN+U that is 0.07 eV wider than parallel spins'. The list leaves out further states, from +1.1 up.", "The electrons with a U may settle in several states, and this is the lowest that a search found in this cell."]}}